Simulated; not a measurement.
{"formula": "CaCuF4", "space_group": "I4_1/a", "property": "orbital make-up of the electronic states", "method": {"name": "r²SCAN+U (U = 3 eV on Cu), with Löwdin's projections of the states", "program": "our DFT code", "known_error": "In our tests on eleven compounds of Cr to Ni, VASP's U, which acts on other orbitals than our DFT code's, gave the d states 1 to 9 points more of the valence edge, in one made the lowest empty state another band's, and moved the d states' centre up by up to 0.4 eV and the anion's p down by up to 0.6 in the five where those were compared, while another choice of orbitals often changes a share by 10 to 60% of itself."}, "notes": ["Our DFT code projects the states on free atoms' orbitals, made orthogonal by Löwdin's method, and our own script averages over energy, so counts and shares are approximate.", "A shell's centre is the mean energy of the middle 80% of its filled states, over all its element's atoms, and its marks are the means around their 10% and 90% points. Its count includes its share of the bonds, so a formally empty shell has one too.", "What a shell has below the lowest energy that is counted, as in the 2s bands of N, O and F, is left out, so its count can be short.", "Energies are from the valence-band top, and states are counted down to −12 eV. A shell may have gaps between its marks, so its centre is a mean and needn't be a level. Weight in a distant band can pull a mark far out, and the centre too.", "The U lowers the filled states of the shell that it acts on and raises the empty ones, so these figures depend on its size.", "The shares of the highest filled and the lowest empty state are means over any states that are degenerate with them. Those within 0.3 eV can differ, since a flatter band nearby can outweigh that state.", "The rest of the states lies in shells that aren't named, such as most elements' outer s, or in no orbital, as between the atoms. Most metals' empty p shells aren't projected on, so their neighbours' counts and shares take in part of that weight.", "The empty d shell of Ca is projected on for the shares, and not for the counts.", "The d shell of Ca is wide enough to take in part of the neighbours' states, so its weight in the filled states can be too high.", "The remaining notes are on the crystal's structure and ground state.", "In our tests on five chlorides and bromides, the gap in r²SCAN with a U was up to 1.5 eV too narrow. We have tested no fluoride, whose gap may be several eV too narrow.", "r²SCAN+U can choose the wrong magnetic order, or give one to a crystal that really has none."], "caution": "The crystal's structure or ground state is in some doubt; see the notes after the results.", "structure": {"origin_choice": 2, "cell": {"a": 5.404, "c": 10.5}, "sites": [["Ca", "4a", 0, 0.25, 0.125], ["Cu", "4b", 0, 0.25, 0.625], ["F", "16f", 0.1543, 0.0392, 0.3106]], "relaxed_in": "r²SCAN+U (U = 3 eV on Cu)", "starting_structure": "a calculated one from the Alexandria database"}, "values": {"filled_shells": {"Cu 3d": {"electrons_per_atom": 9.1, "centre_eV": -2.16, "lower_mark_eV": -4.2, "upper_mark_eV": -0.2}, "F 2p": {"electrons_per_atom": 5.8, "centre_eV": -1.86, "lower_mark_eV": -3.6, "upper_mark_eV": -0.4}}, "shares_within_0.3_eV_of_the_valence_band_top_percent": {"F 2p": 56, "Cu 3d": 42, "Ca 3d": 1, "the rest": 1}, "shares_within_0.3_eV_of_the_conduction_band_bottom_percent": {"Cu 3d": 79, "F 2p": 18, "Ca 3d": 1, "the rest": 3}, "shares_of_the_highest_filled_state_percent": {"F 2p": 57, "Cu 3d": 41, "the rest": 1}, "shares_of_the_lowest_empty_state_percent": {"Cu 3d": 79, "F 2p": 17, "Ca 3d": 1, "the rest": 3}}, "ground_state": {"method": "r²SCAN+U", "program": "our DFT code", "energy_above_hull_meV_per_atom": 72, "magnetic_order": "antiferromagnetic"}, "notes_on_the_results": {"notes": ["The remaining notes are on the crystal's structure and ground state.", "The crystal lies 72 meV per atom above another structure of this formula, a measured one (COD 1534090) in space group I4/mcm.", "The electrons with a U may settle in several states, and this is the lowest that a search found in this cell."]}, "run_times": {"this_property": ["Our DFT code, r²SCAN+U single point with density of states, 2 runs (12 atoms, 5×5×5 k-mesh, 12×12×12 k-mesh for the density of states, spin-polarised): 48 to 50 s each on 16 vCPUs (AMD EPYC).", "Of these, the runs added for the analysis of the shells (methods run: r²SCAN+U) used 13 vCPU-minutes.", "Of these, the runs added for the analysis of the band edges (methods run: r²SCAN+U) used 13 vCPU-minutes.", "A calculation may also rest on runs that weren't added for it."]}}